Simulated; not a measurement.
{"formula": "AgSnO(AsO4)", "space_group": "C2/c", "property": "core-level binding energy in X-ray photoemission", "of": {"line": "O 1s"}, "method": {"name": "HSE06 without the valence electrons' spin–orbit coupling, with a core electron taken out of one atom in a supercell of 96 atoms, and the valence electrons relaxed (ΔSCF)", "program": "dft", "known_error": "In our tests without moments, this calculation in HSE06 missed 25 measured lines of B to Ti by 0.45 eV on average, mostly on the low side."}, "notes": ["The hole leaves the supercell charged. The DFT code adds 0.47 eV for its periodic images, with the electrons' permittivity of 3.8 to 4.0 that it gives in r²SCAN.", "Counted from the valence band's top, an energy tells as much of that top as of the atom's charge, and a spectrum that is counted from the Fermi level would lie higher.", "The sites of O are numbered as the structure lists them, and a value without a site is the mean over its atoms.", "The energies are the calculation's own, with no measured line to set their scale. In the supercell, the DFT code's search for a lower state of the electrons was off. Satellites, vibrations and surfaces are left out.", "The remaining notes are on the crystal's structure and ground state.", "r²SCAN puts Cu's and Ag's filled d levels too high, so such a compound's gap is typically 0.8 to 1.5 eV too narrow, and can close."], "structure": {"cell": {"a": 6.998, "b": 9.05, "c": 7.32, "beta": 114.95}, "sites": [["Ag", "4e", 0, 0.3321, 0.25], ["Sn", "4a", 0, 0, 0], ["As", "4e", 0, 0.6819, 0.25], ["O", "4e", 0, 0.0788, 0.25], ["O", "8f", 0.1032, 0.2114, 0.6235], ["O", "8f", 0.1838, 0.4315, 0.9159]], "relaxed_in": "r²SCAN", "starting_structure": "a calculated one from the Alexandria database"}, "values": {"binding_energy_from_the_valence_band_top_eV": 528.43, "binding_energy_from_the_valence_band_top_by_site_eV": {"O1": 527.48, "O2": 528.71, "O3": 528.62}, "counted_from": "the valence band's top"}, "ground_state": {"method": "r²SCAN", "program": "dft", "energy_above_hull_meV_per_atom": 2, "magnetic_order": "none"}, "notes_on_the_results": {"notes": ["The same calculation in plain r²SCAN gives a mean of 530.01 eV. Part of that difference is the core's own, and alike in all of the element's crystals."]}, "run_times": {"this_property": ["HSE06 single point (16 atoms, 84 k-points): 34 s on 16 vCPUs (AMD EPYC).", "r²SCAN DFPT permittivity and Born charges with their ground state (16 atoms, 180 k-points, further k-points of its own for the field's response): 78 s on 16 vCPUs (AMD EPYC).", "pydefect, image-charge correction: 2 s on 4 vCPUs (AMD EPYC).", "HSE06 ΔSCF core-level binding energy from a ground state and a spin-polarised core-hole run, 3 runs (96 atoms, 12 k-points): 1.9 to 3.7 h each on 32 vCPUs (Intel Xeon), summing to 7.8 h.", "r²SCAN single point (16 atoms, 72 k-points): 24 s on 4 vCPUs (AMD EPYC).", "r²SCAN ΔSCF core-level binding energy from a ground state and a spin-polarised core-hole run, 3 runs (96 atoms, 12 k-points): 4.5 to 6.5 min each on 16 vCPUs (AMD EPYC), summing to 16 min.", "Together these used 254 vCPU-hours."]}}